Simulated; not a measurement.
{"formula": "Ac2AuIrO8", "space_group": "P-1", "property": "Mössbauer parameters", "of": {"nucleus": "197Au"}, "method": {"name": "r²SCAN", "program": "dft", "known_error": "Those of linear gold(I) were 11 to 38% too small, and those of square-planar gold(III) up to 1.9 mm/s off, most of all where the measured one is near zero. These runs use the DFT code's usual PAW data, as the ground state did."}, "notes": ["The hyperfine field rests on the calculated magnetic order, leaves out its orbital and dipolar parts, which can be as large, and isn't given as a value. It has hardly been tested at this nucleus, and may be several times off.", "Spin–orbit coupling is left out, which can move the gradients at and beside Au and Ir. In our tests it moved some heavy elements' by next to nothing, and Bi's in Bi₂Se₃ by over half.", "The gradients are those of the magnetic state, whose order, uneven filling of the orbitals or slight distortion can give a site a gradient or an asymmetry that the structure's symmetry forbids.", "Where the asymmetry is near 1, the signs and Vzz's axis say little.", "The remaining notes are on the crystal's structure and ground state.", "The magnetic orders were compared without spin–orbit coupling, which is strong on Ir, and can change which is lowest.", "r²SCAN can choose the wrong magnetic order, or give one to a crystal that really has none."], "caution": "The crystal's structure or ground state is in some doubt; see the notes after the results.", "structure": {"cell": {"a": 4.452, "b": 5.401, "c": 7.219, "alpha": 84.43, "beta": 87.54, "gamma": 84.28}, "sites": [["Au", "1a", 0, 0, 0], ["Ac", "2i", 0.306, 0.4852, 0.7537], ["Ir", "1b", 0, 0, 0.5], ["O", "2i", 0.2037, 0.0081, 0.7449], ["O", "2i", 0.2, 0.2636, 0.3855], ["O", "2i", 0.2192, 0.6621, 0.0622], ["O", "2i", 0.3065, 0.7654, 0.4377]], "relaxed_in": "r²SCAN", "starting_structure": "a calculated one from the Alexandria database"}, "values": {"sites": {"Au": {"isomer_shift_mm_per_s": null, "quadrupole_splitting_mm_per_s": -2.55, "Vzz_1e21_V_per_m2": -21.0, "asymmetry": 0.96, "Vzz_axis": "towards a neighbouring O", "contact_hyperfine_field_T": null}}}, "ground_state": {"method": "r²SCAN", "program": "dft", "energy_above_hull_meV_per_atom": 60, "magnetic_order": "antiferromagnetic"}, "notes_on_the_results": {"notes": ["The parameters are for atoms at rest. Velocities are for the γ ray of 77.3 keV. The splitting has the sign of eQVzz, for the ground level's tabulated quadrupole moment Q of +547 mb (Stone, IAEA, INDC(NDS)-0833, 2021).", "At Au the isomer shift comes out as +1.69 mm/s.", "At Au the calculation gives a contact hyperfine field of size 2.8 T.", "By Löwdin's projections in the DFT code, Au's d orbitals hold 9.00 electrons, and dxy + dx²−y² − (dxz + dyz)/2 − dz² is +0.31, with z along the axis of Vzz. These counts move charge from anions to cations, so they compare only between sites with like neighbours, and to about 0.03 electron. A positive imbalance makes Vzz more positive, but uneven p orbitals, which aren't counted, often outweigh it.", "The isomer shift is against a source in Pt, from the density at the nucleus by a straight line that is fitted to the measured shifts of 12 sites. It misses those by nearly a fifth of their range, so the shift isn't given as a value.", "The remaining notes are on the crystal's structure and ground state.", "Without a U, the gap in r²SCAN of a compound with moments on an open d shell can be several times too narrow.", "We don't give the band gap with spin–orbit coupling, which is in doubt."]}, "run_times": {"this_property": ["r²SCAN single point with electric field gradients (24 atoms, 270 k-points, spin-polarised): 2.7 min on 16 vCPUs (Intel Xeon).", "r²SCAN single point (24 atoms, 270 k-points, spin-polarised): 4.7 min on 16 vCPUs (Intel Xeon).", "Together these used 2.0 vCPU-hours."]}}